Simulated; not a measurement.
{"formula": "Cr3Ge", "space_group": "Pm-3n", "property": "magnetic ground state among collinear orders", "method": {"name": "r²SCAN", "program": "dft", "known_error": "On metals of V to Ni other than oxides and halides in our tests, it told rightly whether a magnet has a net moment or is an antiferromagnet in 82 of 96, made strong magnets' net moments 14% too large on average, and gave moments to 13 of 22 that have no magnetic order."}, "notes": ["The moments are spins alone, and a site's is that within a sphere whose radius is about 0.4 of its atom's shortest bond.", "r²SCAN puts the magnetic metals Cr, Fe and Co too low in energy beside many of their compounds, so one that has been made can seem unstable, most of all where that element is among its competing phases.", "r²SCAN can give a metal moments that are too large, or that the real one lacks, and can choose the wrong order."], "caution": "Some of these results are doubtful; see the notes after them.", "values": {"magnetic_order": "antiferromagnetic", "kind_of_order_is_decided_in_this_method": true, "net_moment_μB_per_formula_unit": 0.0, "site_moments_μB": {"Cr": [2.05, -2.05]}, "list_of_orders": [{"order": "the ground state's order (spins opposed in all of the Cr–Cr pairs at 2.34 Å and half at 2.86 Å)", "energy_meV_per_magnetic_atom": -153}, {"order": "spins opposed in all of the Cr–Cr pairs at 2.34 Å (2.2 μB on only 1/3 of the Cr)", "energy_meV_per_magnetic_atom": -68}, {"order": "spins opposed in half of the Cr–Cr pairs at 2.34 Å and half at 2.86 Å (0.7 μB on Cr)", "energy_meV_per_magnetic_atom": -7.5}, {"order": "no moments", "energy_meV_per_magnetic_atom": 0}]}, "structure": {"cell": {"a": 4.676}, "sites": [["Cr", "6c", 0.25, 0, 0.5], ["Ge", "2a", 0, 0, 0]], "relaxed_in": "r²SCAN", "starting_structure": "a calculated one from the Materials Project"}, "ground_state": {"method": "r²SCAN", "program": "dft", "energy_above_hull_meV_per_atom": 37}, "notes_on_the_results": {"notes": ["By their coarse meshes of k-points, the list's energies can be several meV off.", "Spins are opposed in all of the Cr–Cr pairs at 2.34 Å and in half at 2.86 Å. The spins form alternating (111) layers, 1.3 Å apart.", "This is the lowest state found from 23 collinear starts. The list's distances and energies, per Cr, are from rougher runs with fewer k-points, on one structure close to the final one. With the two compared states relaxed and with the full k-points, this state lies 74 meV per Cr below the state without moments.", "In its magnetic order, a distortion strains the crystal by up to 0.8% and shifts atoms by up to 0.01 Å, which is averaged out in the structure that is given."]}}